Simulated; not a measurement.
{"formula": "K7Nb(SO4)6", "space_group": "R-3", "property": "lattice thermal conductivity", "of": {"temperature_K": 600}, "method": {"name": "the phonons' Boltzmann equation with three-phonon, four-phonon and isotope scattering, and wave-like tunnelling between branches, on forces from r²SCAN", "program": "The DFT code, phono3py 4.13 and FourPhonon 1.3, with our own scripts for the force constants", "known_error": "In our tests near 300 K, some in PBEsol, crystals that were too anharmonic for this method or had imaginary modes came out at 0.3 to 4 times the measured value."}, "notes": ["An element's sites are numbered in the order in which the structure lists them.", "Wavevectors q are in the reciprocal axes of the conventional cell. After ≡ comes the shortest equivalent one.", "The remaining notes are on the crystal's structure and ground state.", "In a wide-gap oxide of Ti, V, Nb, Ta, Mo or W, the gap in r²SCAN is typically 0 to 15% below the measured edge of absorption, by our tests."], "caution": "Some of these results are doubtful; see the notes after them.", "values": {"conductivity_W_per_m_K": null}, "structure": {"cell": {"a": 15.263, "c": 9.234}, "sites": [["K", "3a", 0, 0, 0], ["K", "18f", 0.0497, 0.447, 0.7814], ["Nb", "3b", 0, 0, 0.5], ["S", "18f", 0.0333, 0.1914, 0.7249], ["O", "18f", -0.0042, 0.7385, 0.3347], ["O", "18f", 0.0114, 0.8473, 0.1325], ["O", "18f", 0.0149, 0.9026, 0.3775], ["O", "18f", 0.0887, 0.8579, 0.7235]], "relaxed_in": "r²SCAN", "starting_structure": "a measured one from the Crystallography Open Database"}, "ground_state": {"method": "r²SCAN", "program": "dft", "energy_above_hull_meV_per_atom": 0, "magnetic_order": "none"}, "notes_on_the_results": {"notes": ["The conductivity isn't settled, since at 600 K the calculated widths of its phonons are on average 62.5% of their frequencies, counting none as over 100%, and we trust this perturbation theory only up to 8%. Without four-phonon scattering, whose calculated rates are unsure once they are so high, the mean width would be 18.7%. The fitted force constants give no imaginary phonon.", "The solution itself came to 1.83 W/(m K), as a mean over directions. That and the figures below may be far off, and count as no values. In our tests, crystals that were too anharmonic mostly came out at 0.4 to 0.9 times their measured conductivities, but CuI at 4 times. The force constants were fitted to the forces in 48 randomly displaced supercells, with Born charges found by perturbation theory with r²SCAN.", "By direction, the solution came to 1.94 W/(m K) in the plane of a and b, and 1.61 along c.", "The heat capacity is 2.21 MJ/(m³ K). In displacements as large as classical thermal motion's, the cubic forces are 19% of the harmonic ones. The strongest bonds set that figure, which says little of a loosely held atom. Over all the modes, most of which carry little heat, the phonons' widths are on average 62.5% of their frequencies, and would be 18.7% without four-phonon scattering. Four-phonon collisions make 61% of the scattering of those that carry the heat.", "Half of the heat is carried by phonons below 329 cm⁻¹, and nine tenths below 848, in a spectrum that reaches 1262 and whose widest gap runs from 667 to 813. Half is carried by free paths of over 0.07 nm, in modes that hold 6.5% of the heat capacity. Half is carried by phonons that are faster than 0.91 km/s, and half by those that live longer than 0.13 ps. These medians follow whichever modes still carry the heat, so more scattering can raise them.", "By frequency, 61% of the heat is carried below 400 cm⁻¹, and from there, in steps of 100 cm⁻¹, the shares are 10, 5, 8, 0 and 15%, with 2% above 900. By branch, counted from the lowest at each wavevector, the first 6 carry 1, 0, 1, 0, 1 and 1%, and the other 108 together 97%.", "These are the 8 modes with the largest shares of the heat on this mesh of 135 wavevectors, each with its number of equivalent wavevectors, its frequency, speed and lifetime, and their joint share: branch 60 at q = (0, 2/3, 2/5), ×6, 323 cm⁻¹, 1.6 km/s, 0.19 ps, 1.6%; branch 60 at q = (0, 2/3, 1/5), ×6, 329 cm⁻¹, 1.6 km/s, 0.15 ps, 1.3%; branch 60 at q = (1/3, 2/3, 1/5), ×6, 329 cm⁻¹, 1.5 km/s, 0.15 ps, 1.2%; branch 60 at q = (0, 1/3, 1/5), ×6, 339 cm⁻¹, 1.4 km/s, 0.17 ps, 1.2%; branch 60 at q = (1/3, 2/3, 2/5), ×6, 321 cm⁻¹, 1.3 km/s, 0.19 ps, 1.2%; branch 59 at q = (0, 1/3, 3/5), ×6, 320 cm⁻¹, 1.3 km/s, 0.19 ps, 1.1%; branch 94 at q = (0, 1/3, 3/5), ×6, 866 cm⁻¹, 2.2 km/s, 0.09 ps, 1.1%; branch 60 at q = (0, 1/3, 2/5), ×6, 336 cm⁻¹, 1.5 km/s, 0.14 ps, 1.1%. The modes nearest Γ also stand for the longer waves that the mesh misses, so their shares, and those of the lowest frequencies, depend on the mesh. The four-phonon rates are sampled at random, so the lifetime and share of a mode that is scattered mostly that way can be far off.", "It would be 3% higher without four-phonon scattering, the same with one isotope of each element, and the same by relaxation times. Tunnelling between modes gives 100% of it, or 1.8 W/(m K), which is left out of the shares of the heat above. In grains of 100 nm, whose walls scatter every phonon, it is 1.83 W/(m K), or 100% as much. That includes 1.8 W/(m K) of tunnelling, which was calculated again with the walls' scattering added to the modes' widths. Of the heat in those grains, tunnelling aside, half is carried below 329 cm⁻¹ and nine tenths below 848, and the lowest three branches carry 2%. With tunnelling, the conductivity within such a grain is 1.94 W/(m K) along a, 1.94 along b and 1.61 along c. Tunnelling isn't calculated again for the mean values without four-phonon scattering and with one isotope of each element, but is held at 1.8 W/(m K).", "By the fitted force constants, the lowest optical mode at Γ is 22 cm⁻¹, with 63% of its kinetic energy on O (34% on O1 and 16% on O4) and 34% on K (17% on K2 and 17% on K1); and the lowest mode of the waves that double the cell, at q = (0, 1/2, 1) ≡ (1/2, 1/2, 0), is 17 cm⁻¹, with 58% of its kinetic energy on O (25% on O1 and 18% on O4) and 37% on K (30% on K2). Under 40 cm⁻¹ the fit can be off by tens of cm⁻¹, and can hide a weak instability. A mode can be low because its atoms are heavy, so these shares needn't show which atom is held most loosely.", "At 600 K its phonons are strongly damped. Heat then also shifts their frequencies, which is left out, and can change the value by a third or more. The widths and the four-phonon share may be too high, and the conductivity too low, since the crystal has stiff bonds, with phonons up to 1262 cm⁻¹, and where such bonds swing, as in a molecular ion, this method can overstate four-phonon scattering.", "Its harmonic spectrum, by frozen waves, leaves it unsettled whether any mode is imaginary. The lowest came out at 11i cm⁻¹ at q = (0, 1/2, 1) ≡ (1/2, 1/2, 0)."]}, "run_times": {"this_property": ["Drawing of randomly displaced supercells: 3 s on 4 vCPUs (AMD EPYC).", "r²SCAN single point, 52 runs: from 9 s (114 atoms, 2 k-points) to 50 s (190 atoms, 4 k-points) on 16 vCPUs, summing to 21 min.", "r²SCAN DFPT permittivity and Born charges with their ground state (38 atoms, 3×3×3 k-mesh, further k-points of its own for the field's response): 23 s on 16 vCPUs (AMD EPYC).", "phono3py and FourPhonon, phonon Boltzmann transport with three-phonon scattering and randomly sampled four-phonon processes, after a fit of force constants to given forces (38 atoms, 135 three-phonon q-points): 8.5 min on 16 vCPUs (AMD EPYC).", "Together these used 8.0 vCPU-hours."]}}